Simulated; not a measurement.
{"formula": "BaSrBiSbO6", "space_group": "R3", "property": "piezoelectric response", "method": {"name": "r²SCAN, from the Berry phases and stresses of strained cells, the Born charges and the vibrations at Γ, at 0 K", "program": "dft", "known_error": "In our tests of r²SCAN on three crystals like wurtzite, d₃₃ was 2 to 20% from the measured one, and a soft crystal's coefficients, or those whose electrons' and atoms' parts largely cancel, can be much further off."}, "notes": ["The coefficients are the independent ones of one domain, in Voigt's notation, with x along a and y in the plane of a and b. e is for a held strain, and d for a free crystal. Both change sign in the inverted crystal.", "The values leave out spin–orbit coupling.", "The remaining notes are on the crystal's structure and ground state.", "With spin–orbit coupling a gap in r²SCAN is usually too narrow, so it needn't be nearer the real one than the gap without."], "caution": "Some of these results are doubtful; see the notes after them.", "structure": {"cell": {"a": 6.05, "c": 14.47}, "sites": [["Ba", "3a", 0, 0, 0], ["Sr", "3a", 0, 0, 0.4884], ["Bi", "3a", 0, 0, 0.7485], ["Sb", "3a", 0, 0, 0.2491], ["O", "9b", 0.0333, 0.5758, 0.9984], ["O", "9b", 0.1036, 0.3654, 0.8382]], "relaxed_in": "r²SCAN", "starting_structure": "a calculated one from the Materials Project"}, "values": {"largest_longitudinal_e_C_per_m2": 1.55, "largest_longitudinal_d_pC_per_N": null, "largest_shear_d_pC_per_N": null, "size_of_hydrostatic_d_pC_per_N": 5.8, "largest_longitudinal_g_mV_m_per_N": null, "largest_thickness_coupling_k2_percent": null, "largest_shear_thickness_coupling_k2_percent": null, "largest_clamped_film_e31f_C_per_m2": null, "largest_harvesting_figure_GPa": null, "e_C_per_m2": {"e11": -0.31, "e14": 0.89, "e15": -1.02, "e22": 0.57, "e31": -0.6, "e33": -0.94}, "d_pC_per_N": null, "elastic_constants_GPa": {"C11": 209, "C12": 112, "C13": 83.8, "C33": 192, "C44": 29.4, "C14": -13.1, "C15": -14.9}}, "ground_state": {"method": "r²SCAN", "program": "dft", "energy_above_hull_meV_per_atom": 21, "magnetic_order": "none"}, "notes_on_the_results": {"notes": ["Strain coefficients, for a free crystal, as calculated but too unsure to count: d₁₁ = −6.1, d₁₄ = 46.2, d₁₅ = −59.7, d₂₂ = 20.9, d₃₁ = −0.8 and d₃₃ = −4.2 pC/N.", "The longitudinal e is largest in size along (x, y, z) = (0.76, 0.28, 0.58), at −1.55 C/m². Of that, −0.02 comes from the electrons with the atoms held, and −1.53 from the atoms' shifts, to which the vibration at 56 cm⁻¹ (78% O and 16% Sr, by kinetic energy) gives −0.91.", "The coupling k² of a plate's longitudinal thickness vibration is too unsure to count as a result, since a strain or a vibration is so soft that a small error in its stiffness would change it by more than a quarter. A shear thickness vibration's k² is too unsure to count as a result, since a small error in the forces would change it by more than a quarter.", "A clamped film's transverse coefficient e₃₁,f is too unsure to count as a result, since a small error in the forces would change it by more than a quarter.", "The strain coefficients d are too unsure to count one by one, since together they would change by more than a quarter with C₁₁, C₂₂, … C₆₆ each 1 GPa stiffer and the vibrations stiffer by their likely error. Most of that change comes from the vibrations, the lowest of which is at 56 cm⁻¹. So stiffened, the largest longitudinal d would be 18.0 pC/N, a plate's largest voltage coefficient g would be 61.8 mV m/N and the largest shear coefficient would be 35.6 pC/N. The hydrostatic coefficient, which is the polarisation that an equal pressure on all sides gives, is less sensitive, and is 5.8 pC/N in size. For a field along the polar axis, in whichever sense gives the larger result, the least of the three principal strain coefficients is 0.8 pC/N. That is no further from zero than its error of 0.8 pC/N, so its sign isn't settled.", "Those oversensitive figures came out as follows: the longitudinal k² 5.4%, the shear k² 25.1%, e₃₁,f 2.67 C/m², e₃₁,f²/ε 24.0 GPa, the largest longitudinal d 37.6 pC/N, a plate's largest g 102.9 mV m/N and the largest shear coefficient 75.6 pC/N.", "The remaining notes are on the crystal's structure and ground state.", "Without spin–orbit coupling, a wide gap in r²SCAN of an oxide of Bi is typically within about 10% of the measured edge of absorption."]}, "run_times": {"this_property": ["r²SCAN DFPT Γ-point phonons, permittivity and Born charges with their ground state (10 atoms, 4×4×4 k-mesh, further k-points of its own for the field's response): 22 s on 16 vCPUs (AMD EPYC).", "r²SCAN single point with Berry-phase polarisation, 5 runs (10 atoms, 5×5×5 k-mesh): 12 to 22 s each on 4 vCPUs (AMD EPYC), summing to 98 s.", "Together these used 12 vCPU-minutes."]}}